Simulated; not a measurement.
{"formula": "FrCuFeF6", "space_group": "P1", "property": "magnetic ground state among collinear orders", "method": {"name": "r²SCAN+U (U = 2.5 eV on Fe)", "program": "dft", "known_error": "On oxides and halides with a U in our tests, it told rightly whether a magnet has a net moment or is an antiferromagnet in 158 of 184, missed measured ordered moments by 0.3 μB on average, and gave an order to 10 of 11 that really have none."}, "notes": ["The moments are spins alone, and a site's is that within a sphere whose radius is about 0.4 of its atom's shortest bond.", "A label such as Cu2 counts that element's sites, in the structure's order.", "The values with spin–orbit coupling rest on a further run, with no atom moved and the spins started along c. All the others leave it out.", "The crystal's structure is within 0.1 Å of space group C2/m.", "Nearly all the compounds of Fr from which the hull is built are copies of like elements' compounds, so a missing competing phase is likelier than usual."], "caution": "Some of these results are doubtful; see the notes after them.", "values": {"magnetic_order": "antiferromagnetic", "kind_of_order_is_decided_in_this_method": true, "net_moment_μB_per_formula_unit": 0.0, "site_moments_μB": {"Cu2": [0.78, -0.78], "Cu1": [0.78, -0.78], "Fe1": [4.04, -4.04], "Fe2": [4.05, -4.05], "F1": [0.11, -0.11], "F4": [0.1, -0.1], "F9": [0.1, -0.1], "F12": [0.12, -0.12], "F2": [0.06, -0.06], "F3": [0.1, -0.1], "F11": [0.09, -0.09], "F8": [0.04, -0.04], "F5": [0.04, -0.04]}, "with_spin_orbit": {"sizes_of_spin_moments_μB": {"Cu": 0.78, "Fe": 4.05}}, "without_it_on_the_same_k_points": {"sizes_of_spin_moments_μB": {"Cu": 0.78, "Fe": 4.05}}, "list_of_orders": [{"order": "the ground state's order (spins opposed in half of the Cu–Cu pairs at 3.55 Å, half of the Cu–Fe pairs at 3.71 Å, all of the Fe–Fe pairs at 3.76 Å and half at 6.39 Å)", "energy_meV_per_magnetic_atom": -30}, {"order": "spins opposed in half of the Cu–Cu pairs at 3.55 Å, 3/4 of the Cu–Fe pairs at 3.71 Å, half of the Fe–Fe pairs at 3.76 Å and half at 6.39 Å", "energy_meV_per_magnetic_atom": -23}, {"order": "spins opposed in none of the Cu–Cu pairs at 3.55 Å, half of the Cu–Fe pairs at 3.71 Å, all of the Fe–Fe pairs at 3.76 Å and all at 6.39 Å", "energy_meV_per_magnetic_atom": -22}, {"order": "Cu opposed to Fe (spins opposed in none of the Cu–Cu pairs at 3.55 Å, all of the Cu–Fe pairs at 3.71 Å, none of the Fe–Fe pairs at 3.76 Å and none at 6.39 Å)", "energy_meV_per_magnetic_atom": -9.7}, {"order": "parallel spins", "energy_meV_per_magnetic_atom": 0}]}, "structure": {"cell": {"a": 7.148, "b": 7.25, "c": 7.523, "alpha": 118.26, "beta": 90.28, "gamma": 119.28}, "sites": [["Fr", "1a", 0, 0, 0], ["Fr", "1a", 0.238, 0.4783, 0.7317], ["Cu", "1a", 0.1205, 0.7409, 0.3661], ["Cu", "1a", 0.6189, 0.7411, 0.3662], ["Fe", "1a", 0.6198, 0.2409, 0.8661], ["Fe", "1a", 0.6203, 0.2418, 0.3664], ["F", "1a", 0.3047, 0.6134, 0.3028], ["F", "1a", 0.3071, 0.0042, 0.3076], ["F", "1a", 0.3074, 0.9933, 0.702], ["F", "1a", 0.5469, 0.481, 0.0239], ["F", "1a", 0.5494, 0.4857, 0.4256], ["F", "1a", 0.5624, 0.1246, 0.0662], ["F", "1a", 0.6773, 0.3577, 0.6665], ["F", "1a", 0.6901, 0.9965, 0.3073], ["F", "1a", 0.6927, 0.0007, 0.7076], ["F", "1a", 0.9305, 0.8598, 0.4238], ["F", "1a", 0.9321, 0.4882, 0.0295], ["F", "1a", 0.9345, 0.478, 0.4271]], "relaxed_in": "r²SCAN+U (U = 2.5 eV on Fe)", "starting_structure": "a guess, made by putting other elements into another crystal's structure, with its cell estimated from like compounds, by learned potentials and a fit to DFT's volumes"}, "ground_state": {"method": "r²SCAN+U", "program": "dft", "energy_above_hull_meV_per_atom": 0}, "notes_on_the_results": {"notes": ["By their coarse meshes of k-points, the list's energies can be several meV off.", "The crystal's relaxation began in space group Imma with 18 atoms in the primitive cell, and didn't keep that symmetry.", "Spins are parallel out to 3.56 Å, and opposed in all of the Cu1–Cu2 pairs at 3.59 Å and in all of the Cu2–Fe2 pairs at 3.63 Å. The pairs that F bridges at over 140° are Cu–F–Cu at 3.59 Å (141°), all opposed; and Fe–F–Fe at 3.76 Å (144°), all opposed.", "This is the lowest state found from 14 collinear starts. The list's distances and energies, per Cu or Fe atom, are from rougher runs with fewer k-points, on the structure relaxed from parallel spins. With the two compared states relaxed and with the full k-points, this state lies 38 meV per Cu or Fe atom below parallel spins. The list leaves out further states, from −21 up.", "The crystal has moments on Cu, which has no U, and in our tests on such compounds the gap in r²SCAN+U was typically a third of HSE06's."]}}